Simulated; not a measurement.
{"formula": "Bi2In4S9", "space_group": "P-3c1", "property": "point defect", "of": {"defect": "N on S's site", "site": ["S", "12g", 0.0343, 0.3829, 0.919]}, "method": {"name": "HSE06 supercell at one k-point, with the atoms held where r²SCAN left them after a search in PBEsol, and corrected for its size", "program": "VASP 6.6.1, with our DFT code for the band gap and the permittivities, and pydefect 0.10.1 for the correction"}, "notes": ["The remaining notes are on the crystal's structure and ground state.", "Without spin–orbit coupling, the gap in r²SCAN of a compound of Pb, Bi or Po can be far wider than the real one, as it is in PbTe and Bi₂Te₃.", "With spin–orbit coupling a gap in r²SCAN is usually too narrow, so it needn't be nearer the real one than the gap without."], "caution": "Some of these results are doubtful; see the notes after them.", "structure": {"cell": {"a": 6.765, "c": 18.208}, "sites": [["Bi", "4c", 0, 0, 0.146], ["In", "4d", "1/3", "2/3", 0.0199], ["In", "4d", "1/3", "2/3", 0.3154], ["S", "6f", 0.32, 0, 0.25], ["S", "12g", 0.0343, 0.3829, 0.919]], "relaxed_in": "r²SCAN", "starting_structure": "a calculated one from the Alexandria database"}, "values": {"host_band_gap_eV": 1.95, "stable_charges": null, "transition_levels": [{"charges": "+3/+2", "above_valence_band_eV": null, "below_conduction_band_eV": null}, {"charges": "+2/+1", "above_valence_band_eV": null, "below_conduction_band_eV": null}, {"charges": "+1/-1", "above_valence_band_eV": null, "below_conduction_band_eV": null}]}, "ground_state": {"method": "r²SCAN", "program": "our DFT code", "energy_above_hull_meV_per_atom": 54, "magnetic_order": "none"}, "notes_on_the_results": {"notes": ["Charges from +3 to −1 were calculated, in a supercell of 90 atoms whose images lie 11.7 Å apart. There, at one mean-value k-point, away from Γ, VASP relaxed 17 defect structures with PBEsol, and then, with r²SCAN, the best at each charge that the defect held. A relaxation stops, often at its first step in the second functional, once it is predicted to gain under 4 meV more in the first or 8 meV in the second, and that gain is counted. One that runs out of steps may have up to 50 meV left. The size correction (after Kumagai and Oba) uses a static permittivity of 25 to 29 by axis. Of two sites it is on the one that is lowest at a charge of −1, by 0.06 eV in PBEsol. Its other charges were started only there, and on another site its levels may differ.", "VASP then ran HSE06 on four of the defect's structures and on the perfect cell, with the atoms held. Those are the states that were stable in r²SCAN or might become so, and the hybrid hasn't tested any other charge. The valence-band top is the perfect cell's highest level, moved by r²SCAN's step from its k-point to the true top, and the gap of 2.0 eV is HSE06's by our DFT code. These values leave out spin–orbit coupling, which narrows the ground state's gap by 0.22 eV.", "As the Fermi level rises through the gap, the defect's charge seems to go from +3 to +2, then +1, then −1. (+3/+2) isn't settled, and came out 0.04 eV above the valence-band top and 1.91 eV below the conduction-band bottom. (+2/+1) isn't settled, and came out 0.68 eV above the valence-band top and 1.27 eV below the conduction-band bottom. (+1/−1) isn't settled: at a charge of 0, the search for a trapped hole found only one that has at most a quarter of its orbital on any one atom, and whose depth this method can't give. Whatever that state's energy, the charges +1 and −1 cross 0.96 eV above the valence-band top and 0.99 eV below the conduction-band bottom, so the acceptor level is at least that deep. The charge of +1 may not be stable at all, since the state at a charge of 0 may lie lower.", "Counting from the valence-band top, the study from r²SCAN's energies, in the same gap, has (+3/+2) at 0.10 eV; (+2/+1) at 0.61 eV; (+1/−1) unsettled at 0.76 eV.", "At a charge of −1, it has 3 In at 2.22 to 2.33 Å and 1 Bi at 2.28 Å, where S had 3 In at 2.59 to 2.73 Å and 1 Bi at 2.75 Å. At a charge of +1, it has 1 S at 1.77 Å, 2 In at 2.25 Å and 1 Bi at 2.42 Å, where S had 3 In at 2.59 to 2.73 Å and 1 Bi at 2.75 Å (of which 1 In is now 4.64 Å away), and lies 1.7 Å off the site, and one Bi atom has moved 0.7 Å towards the defect's site. At a charge of +2, with one unpaired electron and 77% of the atoms' spin on one N and one S, it has 1 S at 1.65 Å and 2 In at 2.24 to 2.27 Å, where S had 3 In at 2.59 to 2.73 Å and 1 Bi at 2.75 Å (of which 1 Bi is now 3.29 Å away and 1 In is now 4.85 Å away), and lies 2.0 Å off the site, and one S atom has moved 0.8 Å off its site. At a charge of +3, it has 1 S at 1.61 Å and 2 In at 2.27 to 2.32 Å, where S had 3 In at 2.59 to 2.73 Å and 1 Bi at 2.75 Å (of which 1 Bi is now 3.48 Å away and 1 In is now 4.90 Å away), and lies 2.0 Å off the site, and one S atom has moved 0.9 Å off its site.", "At a charge of +3, HSE06 leaves a force of 1.6 eV/Å, net of any in the perfect cell, on an atom, so that state might gain up to some tenths of an eV by relaxing.", "That near the valence-band top, and at so high a charge, (+3/+2) may not lie in the gap at all, given the error of the correction for the cell's size.", "At a charge of +2 and +3 it has moved so far that it is really an interstitial beside a vacancy. Only the nearest neighbours are listed, so longer bonds may be left out.", "The remaining notes are on the crystal's structure and ground state.", "Another structure of this formula, a measured one (COD 2107395) in space group P2_1/m, lies 48 meV per atom below the crystal.", "The ground state's band edges weren't searched for again with spin–orbit coupling, so its gap with that may be too wide."], "on_the_method": {"known_error": "Only two deep acceptors' levels were checked, which were 0.06 and 0.13 eV deeper than measured."}}, "run_times": {"this_property": ["Our DFT code, r²SCAN single point (30 atoms, 36 k-points): 20 s on 4 vCPUs (AMD EPYC).", "Our DFT code, HSE06 single point with band energies (30 atoms, 36 k-points, bands at 2 k-points): 3.6 min on 32 vCPUs (AMD EPYC).", "Our DFT code, r²SCAN single point with band energies (30 atoms, 36 k-points, bands at 4 k-points): 18 s on 16 vCPUs (AMD EPYC).", "Our DFT code, r²SCAN DFPT Γ-point phonons, permittivity and Born charges with their ground state (30 atoms, 36 k-points, further k-points of its own for the field's response): 2.3 min on 16 vCPUs (AMD EPYC).", "pydefect, finite-size charge corrections, 30 runs: 2 to 6 s each on 4 vCPUs (AMD EPYC), summing to 87 s.", "Its runs, timed or not, include those on the perfect crystal, and the semilocal search for the defect's structures."]}}